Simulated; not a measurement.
{"formula": "Y2ThUAs4", "space_group": "P2/m", "property": "relaxed structure and formation energy", "method": {"name": "r²SCAN+rVV10", "program": "dft", "known_error": "On compounds of Pa to Cm in our tests, with or without rVV10, it missed over 50 measured formation enthalpies by 0.07 to 0.08 eV per atom and 147 volumes by 2.2% on average. Its competing phases and elements may have used any of our builds. Put on one zero, their energies agreed within 0.13 meV per atom in nine of ten, but about one magnetic run in fifty ended in another state."}, "notes": ["A learned potential took the relaxation's first steps, and DFT finished it. No distortion of lower symmetry was looked for, except any that an order of spins or orbitals brings, so the crystal may be unstable against one.", "The values with spin–orbit coupling rest on a further run, with no atom moved and the spins started along c. All the others leave it out. With Pa to Cm we haven't tested the coupling's effect on the formation energy against measurement, and it can differ much between functionals and between programs.", "The hull is built from a list of measured and predicted phases of these elements, in the same method. Most of those were relaxed by a learned potential and then loosely by DFT, which in a few left the potential's cell as it was.", "In our tests the cohesive energies of 22 transition metals missed by 0.4 eV per atom on average, and a compound carries its elements' errors in proportion.", "In our tests the cohesive energies of Th to Cm missed by up to 1 eV per atom.", "The states at the Fermi level are averaged over about 0.1 eV.", "A label such as Y1 counts that element's sites, in the structure's order.", "Our list of phases has no other structure of this formula, so none was compared.", "A partly filled 5f shell has several states in r²SCAN, and a calculation can end in one that is up to 0.1 eV per atom above the lowest, with another gap and another ranking of the magnetic orders. In our tests, r²SCAN's volumes for metals with moments on uranium ran from 4% too small to 7% too large.", "The moments on uranium are the spins alone, without the orbital moment, which opposes the spin and is usually as large or larger. The real moments on uranium, and their order, may be quite different, and in many such metals they vanish.", "Thorium and uranium have no stable isotopes, so this crystal is radioactive.", "DFT can miss strong correlation in the 5f bands of uranium, so the real states at the Fermi level may be quite different.", "r²SCAN+rVV10 can give a metal moments that are too large, or that the real one lacks, and can choose the wrong order."], "structure": {"cell": {"a": 7.171, "b": 4.136, "c": 7.232, "beta": 109.36}, "sites": [["Y", "1a", 0, 0, 0], ["Y", "1e", 0.5, 0.5, 0], ["Th", "1f", 0, 0.5, 0.5], ["U", "1g", 0.5, 0, 0.5], ["As", "2m", 0.2544, 0, 0.7568], ["As", "2n", 0.2513, 0.5, 0.2453]], "relaxed_in": "r²SCAN+rVV10", "before_relaxation": {"source": "a calculated one from the Alexandria database", "space_group": "P2/m", "cell": {"a": 7.179, "b": 4.148, "c": 7.209, "beta": 109.39}, "sites": [["Y", "1a", 0, 0, 0], ["Y", "1e", 0.5, 0.5, 0], ["Th", "1f", 0, 0.5, 0.5], ["U", "1g", 0.5, 0, 0.5], ["As", "2m", 0.257, 0, 0.7541], ["As", "2n", 0.255, 0.5, 0.2489]]}}, "values": {"formation_energy_eV_per_atom": -1.607, "energy_above_hull_meV_per_atom": 3, "cohesive_energy_eV_per_atom": 5.77, "band_gap_eV": 0.0, "states_at_fermi_level_per_eV_per_atom": 0.3, "unenhanced_sommerfeld_coefficient_mJ_per_K2_per_mol_of_atoms": 0.72, "density_g_per_cm3": 7.77, "volume_Å3_per_atom": 25.3, "magnetic_order": "antiferromagnetic", "kind_of_order_is_decided_in_this_method": true, "net_moment_μB_per_formula_unit": 0.0, "formation_energy_with_spin_orbit_eV_per_atom": -1.605, "band_gap_with_spin_orbit_eV": 0.0, "states_at_fermi_level_with_spin_orbit_per_eV_per_atom": 0.31, "dimensions_of_bonding": 3, "is_polar": false, "nearest_neighbours_Å": {"Y–As": 2.9, "U–As": 2.95, "Th–As": 2.97}, "neighbours": {"Y1": "6 As at 2.92 Å [YAs₆ octahedron]", "Y2": "6 As at 2.90 Å [YAs₆ octahedron]", "Th": "6 As at 2.97 Å [ThAs₆ octahedron]", "U": "6 As at 2.95 Å [UAs₆ octahedron]", "As1": "3 Y (2 at 2.90 and 1 at 2.92 Å), 1 U at 2.95 Å and 2 Th at 2.97 Å", "As2": "3 Y (1 at 2.90 and 2 at 2.92 Å), 2 U at 2.95 Å and 1 Th at 2.97 Å"}, "lowest_mixture_of_other_formulas": [{"formula": "YUAs2", "space_group": "R-3m", "share_of_atoms": 0.5, "formation_energy_eV_per_atom": -1.494, "structure_is_by_analogy": true}, {"formula": "Y5ThAs6", "space_group": "C2/m", "share_of_atoms": 0.3, "formation_energy_eV_per_atom": -1.809, "structure_is_from": "Alexandria"}, {"formula": "ThAs", "space_group": "Fm-3m", "share_of_atoms": 0.2, "formation_energy_eV_per_atom": -1.603, "structure_is_from": "the Materials Project"}], "energy_above_that_mixture_meV_per_atom": 3}, "notes_on_the_results": {"notes": ["Through its 6 As, Y1 shares edges with 6 Y, 4 Th and 2 U, and corners with 6 U. Through its 6 As, Y2 shares edges with 6 Y, 2 Th and 4 U, and corners with 6 Th. Through its 6 As, Th shares edges with 6 Y, 2 Th and 4 U, and corners with 6 Y. Through its 6 As, U shares edges with 6 Y, 4 Th and 2 U, and corners with 6 Y.", "The formation energy is relative to hcp Y (ferromagnetic in r²SCAN+rVV10, unlike the real metal; the moments lower that metal by about 40 meV per Y atom), fcc Th, α-U and grey As."]}, "run_times": {"relaxation_and_ground_state": ["The learned potential PET-OMat, first guess at the structure, which DFT may not use (8 atoms): 9 s on 4 vCPUs (AMD EPYC).", "r²SCAN+rVV10 single point (8 atoms, 54 k-points, spin-polarised): 35 s on 4 vCPUs (AMD EPYC).", "r²SCAN+rVV10 single point, 13 runs (spin-polarised): from 12 s (8 atoms, 192 k-points, light settings) to 57 s (16 atoms, 216 k-points) on 16 vCPUs (AMD EPYC), summing to 6.5 min.", "r²SCAN+rVV10 relaxation, 2 runs (spin-polarised): 94 s (8 atoms, 210 k-points, 6 steps) and 2.1 min (16 atoms, 216 k-points, 4 steps) on 16 vCPUs (AMD EPYC).", "r²SCAN+rVV10 single point (8 atoms, 144 k-points, light settings): 9 s on 4 vCPUs (AMD EPYC).", "r²SCAN+rVV10 single point with band energies (16 atoms, 216 k-points, bands at 154 k-points, spin-polarised): 1.7 min on 16 vCPUs (AMD EPYC).", "r²SCAN+rVV10 single point with density of states (16 atoms, 48 k-points, 384-point k-mesh for the density of states, spin-polarised): 39 s on 16 vCPUs (AMD EPYC).", "r²SCAN+rVV10+SOC single point with density of states (16 atoms, 48 k-points, 384-point k-mesh for the density of states): 12 min on 16 vCPUs (AMD EPYC).", "Together these used 6.5 vCPU-hours."]}}